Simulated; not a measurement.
{"formula": "Sr2Ca7", "space_group": "P-62m", "property": "Bader charges", "method": {"name": "r²SCAN, with Bader's analysis of the density", "program": "our DFT code", "known_error": "In our tests on over 100 crystals, our DFT code's and VASP's mean charges of an element differed by 0.01 e in the median, and by about 0.3 e at most, in perchlorates, where our DFT code's match a calculation with all the electrons."}, "notes": ["Sites are numbered by element in the order of the structure's list, and are given only where an element's atoms differ by 0.05 e or more.", "A Bader charge is not an oxidation state: in a salt it's usually smaller, and in an alloy it also counts how the atoms share the space.", "Our own script averages the atoms' charges, and gives any maximum of the density on a bond between two like atoms of a non-metal or metalloid to those atoms.", "Electrons between the atoms, as in an electride, count as an atom's unless the density has a maximum there."], "caution": "The crystal's structure or ground state is in some doubt; see the notes after the results.", "structure": {"cell": {"a": 11.079, "c": 3.891}, "sites": [["Sr", "2c", "1/3", "2/3", 0], ["Ca", "1b", 0, 0, 0.5], ["Ca", "3f", 0.3073, 0, 0], ["Ca", "3g", 0.6529, 0, 0.5]], "relaxed_in": "r²SCAN", "starting_structure": "a calculated one from the Alexandria database"}, "values": {"mean_charges_e": {"Sr": 0.42, "Ca": -0.12}, "charges_of_unlike_sites_e": {"Ca1": -1.08, "Ca2": 0.18, "Ca3": -0.1}, "mean_basin_volumes_Å3": {"Sr": 41.3, "Ca": 47.3}}, "ground_state": {"method": "r²SCAN", "program": "our DFT code", "energy_above_hull_meV_per_atom": 47, "magnetic_order": "ferromagnetic"}, "notes_on_the_results": {"notes": ["The remaining notes are on the crystal's structure and ground state.", "Another structure of this formula, one from Alexandria in space group P-31m, lies 24 meV per atom below the crystal.", "DFT often gives a metal weak moments that the real one lacks, so this one's may not be real."]}, "run_times": {"this_property": ["Our DFT code, r²SCAN single point with Bader charges, 2 runs (9 atoms, 325 k-points, spin-polarised): 77 s to 2.9 min each on 16 vCPUs."]}}